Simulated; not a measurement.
{"property": "adsorption energy", "adsorbate": "AcOH", "adsorbate_name": "acetic acid", "adsorbate_formula": "C2H4O2", "surface": "amorphous SiO₂ with 4.1 OH per nm²", "series": ["Adsorption of the carboxylic acids, RCOOH, on amorphous SiO₂ with 4.1 OH per nm², changing the group R", "Adsorption of AcOH on hydroxylated amorphous oxides, changing the oxide", "Adsorption of AcOH on hydroxylated SiO₂, changing its form and face", "Adsorption of AcOH on the metals, nitrides and oxides that meet in selective deposition, changing the surface", "Adsorption of AcOH on amorphous SiO₂, changing how the surface is ended"], "definition": "The energy of the slab with one adsorbate, less those of the relaxed clean slab and the free adsorbate, so that a negative one means binding. It has no zero-point, thermal or spin–orbit term.", "method": "Plane-wave PAW DFT, with a dipole correction and Gaussian smearing of 0.01 eV, extrapolated to none. r²SCAN+rVV10 relaxed the slabs at a cutoff of 570 eV with the Γ point. rev-vdW-DF2, RPBE-D3, HSE06-D3 and ωB97M-V are self-consistent single points on those structures, at 510 eV (570 for ωB97M-V). D3 is the dftd3 library's, with zero damping for RPBE and Becke–Johnson damping for HSE06. The free adsorbate is in a box, at Γ. The DFT code's cutoffs are the middle of a smooth edge, and its single points have its search for lower electronic states. The slab's runs have no spin, and that with the adsorbate was tested for a magnetic state.", "slab": "The slab was cut from a glass that the learned potential PET-MAD-S 1.6 quenched from the melt, and that r²SCAN+rVV10 relaxed to zero stress. Its lower part is held, and the cut bonds there are capped with H or OH. That potential chose which silanols to condense, and annealed the top, and r²SCAN+rVV10 then chose among several forms. Its cell has 60 O, 29 Si and 12 H, and one adsorbate on one side, which is 0.69 per nm².", "search": "The learned potential PET-MAD with D3 and another learned potential proposed poses from 240 starts and 72 further moves. DFT took a few steps in 10 trials, and went on to relax 4. The search was for the whole molecule, and didn't look for its reactions, whose products may lie much lower. Starts were put in contact, so a barrier may lie between the gas and a structure here.", "known_errors": "Against 14 measured energies of small molecules on hydroxylated silica, r²SCAN+rVV10 failed our check. It missed them by 0.51 eV on average (95% of their mean), mostly binding too strongly, and changes between like cases by 0.30 eV (326%). The other methods' errors in the energies were 83% in rev-vdW-DF2, 78% in RPBE-D3, 101% in HSE06-D3 and 93% in ωB97M-V. All but one of those cases set a powder against the best site of a small patch of glass, which has deep hollows and strained Si. They leave out additions across a Si–O bond, by a rule made after the first results. On quartz, the one crystal, r²SCAN+rVV10's error was 5%. In 76 adsorptions of molecules on silicon and, less often, its oxide and nitride, mostly weak ones, the mean differences from our values corrected to CCSD(T) were 8% (0.05 eV) for r²SCAN+rVV10, 10% for rev-vdW-DF2, 12% for ωB97M-V, 15% for RPBE-D3 and 17% for HSE06-D3. In 70 random cases, two searches that were at least as thorough as this one differed by over 0.05 eV in five (by up to 1.2 eV, or about 50%), and in a sixth only one of them found a minimum with the molecule whole. So a lower structure is missed in a few per cent or more. In 25 cases, 1.3 to 2 times the area moved the energy by 0.02 eV on average (1%), and 0.19 at most. In 27 cases on nine crystalline faces, a slab half as thick again moved it by 0.01 eV on average (1%) and 0.08 at most, but on rutile TiO₂(110) the thickness moved it by up to 0.3 eV (12%). ", "notes": ["This is one patch of 1.5 nm² of one glass, whose sites differ from each other and from other patches'. It has strained small rings, and hollows about 5 Å deep.", "The energies here count from a higher, metastable form."], "adsorption_energy_eV": {"r²SCAN+rVV10": -1.1, "rev-vdW-DF2": -1.05, "RPBE-D3": -0.98, "HSE06-D3": -1.12, "ωB97M-V": -1.06}, "agreement": "The 5 functionals agree on the sign. They span 0.14 eV, or 13% of r²SCAN+rVV10's value.", "log10_of_the_desorption_rate_per_s": {"about": "Only an estimate, which takes the binding energy for the barrier. Its prefactor of 1e16 per second is assumed, and could be off by two or three powers of ten. Each 0.1 eV of error in the energy is about another, and r²SCAN+rVV10 mostly binds too strongly, so the true rate is probably higher, and may lie outside the range. A reaction may come first.", "150 °C": {"r²SCAN+rVV10": 3, "range_over_the_functionals": [3, 4]}, "300 °C": {"r²SCAN+rVV10": 6, "range_over_the_functionals": [6, 7]}}, "in_r²SCAN+rVV10": {"geometry": {"about": "A bond here is a distance within 0.4 Å of the sum of two covalent radii, or 0.3 Å with H.", "binding": "No atom of it is within bonding distance of the surface. It donates 1 hydrogen bond and accepts 2 hydrogen bonds.", "hydrogen_bonds_ang": [{"surface O–H···O": 1.74}, {"adsorbate O–H···O": 1.81}, {"surface O–H···O": 1.91}], "height_of_its_lowest_C_over_the_outermost_O_ang": -0.69, "its_most_changed_bonds_free_and_adsorbed_ang": {"C–O": [[1.356, 1.324], [1.203, 1.229]], "O–H": [[0.968, 0.986]], "C–C": [[1.496, 1.488]]}, "largest_move_in_the_slab_but_for_H_ang": {"O": 0.11}, "shortest_distance_to_its_periodic_images_ang": 8.75}, "parts_of_the_energy_eV": {"straining_the_slab": 0.17, "straining_the_adsorbate": 0.05, "joining_the_two_in_those_shapes": -1.32}, "rVV10's_term_within_the_whole_eV": -0.25, "bader_charges_e": {"net_on_the_adsorbate's_atoms": 0.02, "at_its_closest_bonds_before_and_after": {"adsorbate H (which had bonds to 1 O)": [0.59, 0.64], "surface O (which had bonds to 1 H and 1 Si)": [-1.44, -1.46], "surface H (which had bonds to 1 O)": [0.62, 0.67], "adsorbate O (which had bonds to 1 C)": [-1.23, -1.27]}}, "dipole_of_the_free_adsorbate_debye": 1.77, "shift_of_the_vacuum_level_on_adsorption_eV": 0.2, "other_relaxed_structures": [{"binding": "No atom of it is within bonding distance of the surface. It accepts 2 hydrogen bonds.", "energy_from_the_same_zero_eV": -0.98}], "structure": {"about": "In Å, from the slab's nearest atom, with z along the outward normal.", "cell_ang": [[12.048, 0.0, 0.0], [-0.184, 12.041, 0.0], [0.0, 0.0, 32.0]], "adsorbate": ["C 3.28 -1.26 -0.39", "C 2.00 -2.00 -0.21", "O 0.91 -1.48 0.02", "O 2.13 -3.31 -0.33", "H 4.02 -1.63 0.32", "H 3.13 -0.19 -0.26", "H 3.67 -1.46 -1.39", "H 1.25 -3.73 -0.23"], "nearest_atoms_of_the_slab": ["H 0.00 0.00 0.00", "O -0.56 -3.79 -0.11", "H -0.40 -2.86 0.16", "O -0.71 0.68 -0.03", "O 1.91 -0.06 -3.22", "O 2.16 -2.71 -3.65", "Si -1.54 -3.93 -1.41", "O 3.18 -5.06 -2.62", "O -1.12 -2.80 -2.48", "O 2.18 2.54 -2.16", "O 7.47 -1.85 0.30", "O 0.74 -4.89 -3.48", "O -1.29 -5.45 -1.98", "O 6.44 -3.90 -0.93", "Si 1.51 -1.32 -4.21", "Si 2.23 -4.35 -3.73", "Si 1.39 1.49 -3.12", "O 2.68 -7.17 -0.99", "O 7.34 -1.87 -2.36", "H 7.77 -0.92 0.19", "Si 3.77 -6.40 -1.92", "H -2.53 0.30 0.04"]}}, "orbital_levels_from_the_vacuum_eV": {"about": "A thin slab's edges differ from a thick crystal's, and may be those of either face. An empty level within 1.2 eV of the vacuum is left out.", "r²SCAN+rVV10": {"clean_slab_over_the_whole_zone": {"highest_filled": -8.15, "lowest_empty": -1.94}, "free_adsorbate": {"highest_filled": -6.82}, "with_the_adsorbate_on_the_mesh": {"highest_filled": -8.24, "lowest_empty": -2.13, "shares_of_those_on_the_adsorbate": [0.85, 0.15]}}, "HSE06": {"clean_slab_over_the_whole_zone": {"highest_filled": -9.09, "lowest_empty": -1.75}, "free_adsorbate": {"highest_filled": -7.8}, "with_the_adsorbate_on_the_mesh": {"highest_filled": -9.17, "lowest_empty": -1.89, "shares_of_those_on_the_adsorbate": [0.85, 0.05]}}}, "runs_below": "They are those on the slab with its adsorbate, and any that ran out of memory. The references' had like inputs, and are left out with their warnings. The first steps were stopped after six on purpose, which the DFT code can call a failure.", "run_times": ["relaxations with a learned potential, and not DFT, 2 runs (109 atoms): 4 to 51 s each on one shared H100.", "anneals by molecular dynamics, and relaxations with a learned potential, and not DFT (109 atoms): 46 s on one shared H100.", "search for poses with the learned potential PET-MAD-S 1.6.0 and D3 (109 atoms): 1,307 s on 16 vCPUs (Intel Xeon).", "r²SCAN+rVV10 first steps from several poses in the DFT code, 3 runs (109 atoms): 130 to 188 s each on 8 vCPUs (AMD EPYC).", "r²SCAN+rVV10 relaxation, 4 runs (109 atoms): 56 to 85 s each on 8 vCPUs (AMD EPYC).", "r²SCAN+rVV10 single point, 2 runs (109 atoms): 78 to 109 s each on 8 vCPUs (AMD EPYC).", "rev-vdW-DF2 and RPBE single points (109 atoms): 40 s on 8 vCPUs (AMD EPYC).", "HSE06 single point (109 atoms): 14 s on one H200.", "ωB97M-V single point (109 atoms): 20 s on one H200."]}